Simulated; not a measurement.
{"formula": "Mg8Pt2Ag", "space_group": "Imm2", "property": "relaxed structure and formation energy", "method": {"name": "r²SCAN", "program": "our DFT code", "known_error": "On alloys and other crystals with few anions or none in our tests, it missed measured formation enthalpies by 0.05 eV per atom and volumes by 1.5% on average. Its competing phases and elements may have used any of our builds. Put on one zero, their energies agreed within 0.13 meV per atom in nine of ten, but about one magnetic run in fifty ended in another state."}, "notes": ["A learned potential took the relaxation's first steps, and DFT finished it. No distortion of lower symmetry was looked for, except any that an order of spins or orbitals brings, so the crystal may be unstable against one.", "The values with spin–orbit coupling rest on a further run, with no atom moved. All the others leave it out. In our tests on six compounds, our DFT code and VASP differed by 0.01 eV per atom on average in the coupling's effect on the formation energy.", "The hull is built from a list of measured and predicted phases of these elements, in the same method. Most of those were relaxed by a learned potential and then loosely by DFT, which in a few left the potential's cell as it was.", "In our tests the cohesive energies of 22 transition metals missed by 0.4 eV per atom on average, and a compound carries its elements' errors in proportion.", "The states at the Fermi level are averaged over about 0.1 eV.", "A label such as Mg1 counts that element's sites, in the structure's order.", "The formation energy is relative to hcp Mg, fcc Pt and fcc Ag.", "Our list of phases has no other structure of this formula, so none was compared."], "structure": {"cell": {"a": 4.584, "b": 14.203, "c": 6.428}, "sites": [["Mg", "2a", 0, 0, 0], ["Mg", "2b", 0, 0.5, 0.2091], ["Mg", "4d", 0, 0.1667, 0.6597], ["Mg", "4d", 0, 0.2058, 0.1204], ["Mg", "4d", 0, 0.3914, 0.8119], ["Pt", "4d", 0, 0.3385, 0.4157], ["Ag", "2a", 0, 0, 0.4291]], "relaxed_in": "r²SCAN", "before_relaxation": {"source": "a calculated one from the Alexandria database", "space_group": "Imm2", "cell": {"a": 4.605, "b": 14.172, "c": 6.548}, "sites": [["Mg", "2a", 0, 0, 0], ["Mg", "2b", 0, 0.5, 0.2066], ["Mg", "4d", 0, 0.1657, 0.6624], ["Mg", "4d", 0, 0.2063, 0.1223], ["Mg", "4d", 0, 0.3914, 0.8119], ["Pt", "4d", 0, 0.3387, 0.4191], ["Ag", "2a", 0, 0, 0.4261]]}}, "values": {"formation_energy_eV_per_atom": -0.441, "energy_above_hull_meV_per_atom": 53, "cohesive_energy_eV_per_atom": 2.98, "band_gap_eV": 0.0, "states_at_fermi_level_per_eV_per_atom": 0.35, "unenhanced_sommerfeld_coefficient_mJ_per_K2_per_mol_of_atoms": 0.83, "density_g_per_cm3": 5.5, "volume_Å3_per_atom": 19.02, "magnetic_order": "none", "formation_energy_with_spin_orbit_eV_per_atom": -0.428, "band_gap_with_spin_orbit_eV": 0.0, "states_at_fermi_level_with_spin_orbit_per_eV_per_atom": 0.35, "dimensions_of_bonding": 3, "is_polar": true, "nearest_neighbours_Å": {"Mg–Pt": 2.65, "Mg–Ag": 2.76}, "neighbours": {"Mg1": "1 Ag at 2.76 Å, 10 Mg at 2.96 to 3.41 Å and 4 Pt at 3.29 Å", "Mg2": "2 Pt at 2.65 Å, 2 Ag at 2.91 Å and 8 Mg (2 at 2.96, 2 at 2.98 and 4 at 3.31 Å) [distorted cuboctahedron]", "Mg3": "1 Ag at 2.79 Å, 3 Pt (2 at 2.82 and 1 at 2.90 Å) and 10 Mg at 2.93 to 3.51 Å", "Mg4": "3 Pt (1 at 2.68 and 2 at 2.72 Å) and 8 Mg at 2.93 to 3.51 Å", "Mg5": "1 Pt at 2.66 Å, 2 Ag at 2.86 Å and 10 Mg at 2.95 to 3.41 Å", "Pt": "10 Mg (8 at 2.65 to 2.90 and 2 at 3.29 Å)", "Ag": "9 Mg at 2.76 to 2.91 Å"}, "lowest_mixture_of_other_formulas": [{"formula": "Mg3Pt", "space_group": "P6_3cm", "share_of_atoms": 0.727, "formation_energy_eV_per_atom": -0.62, "structure_is_from": "the Materials Project"}, {"formula": "Mg2Ag", "space_group": "Fd-3m", "share_of_atoms": 0.273, "formation_energy_eV_per_atom": -0.16, "structure_is_from": "Alexandria"}], "energy_above_that_mixture_meV_per_atom": 53}, "notes_on_the_results": {"notes": ["No moments survive from a start with parallel spins."]}, "run_times": {"relaxation_and_ground_state": ["The learned potential PET-MAD, first guess at the structure, which DFT may not use (11 atoms): 14 s on 4 vCPUs (AMD EPYC).", "Our DFT code, r²SCAN single point, 3 runs (11 atoms): from 19 s (160 k-points, light settings) to 37 s (160 k-points, spin-polarised, light settings) on 4 vCPUs (Intel Xeon), summing to 93 s.", "Our DFT code, r²SCAN single point (11 atoms, 480 k-points): 23 s on 16 vCPUs (Intel Xeon).", "Our DFT code, r²SCAN relaxation (11 atoms, 200 k-points, 4 steps): 8 s on 16 vCPUs (AMD EPYC).", "Our DFT code, r²SCAN single point with band energies (11 atoms, 240 k-points, bands at 193 k-points): 25 s on 16 vCPUs (Intel Xeon).", "Our DFT code, r²SCAN single point with density of states (11 atoms, 135 k-points, 1,080-point k-mesh for the density of states): 21 s on 16 vCPUs (Intel Xeon).", "Our DFT code, r²SCAN+SOC single point with density of states (11 atoms, 135 k-points, 1,080-point k-mesh for the density of states): 54 s on 16 vCPUs (Intel Xeon).", "Together these used 42 vCPU-minutes."]}}